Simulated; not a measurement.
{"formula": "K3VO4", "space_group": "I-42m", "property": "band gap", "method": {"name": "HSE06, without phonons or spin–orbit coupling, but for the values that name the coupling", "program": "dft"}, "notes": ["Coordinates of k are in the reciprocal axes of the conventional cell."], "caution": "The crystal's structure or ground state is in some doubt; see the notes after the results.", "structure": {"cell": {"a": 5.596, "c": 10.262}, "sites": [["K", "2a", 0, 0, 0], ["K", "4d", 0, 0.5, 0.25], ["V", "2b", 0, 0, 0.5], ["O", "8i", 0.1787, 0.1787, 0.4045]], "relaxed_in": "r²SCAN", "starting_structure": "a calculated one from the Materials Project"}, "values": {"band_gap_eV": 5.19, "gap_type": "indirect", "valence_top_at": "zone-boundary point k = (0, 0, 1)", "conduction_bottom_at": "Γ", "least_direct_gap_eV": 5.26, "least_direct_gap_at": "Γ", "band_gap_with_spin_orbit_eV": 5.19}, "ground_state": {"method": "r²SCAN", "program": "dft", "energy_above_hull_meV_per_atom": 71, "band_gap_eV": 4.19, "magnetic_order": "none"}, "notes_on_the_results": {"notes": ["Spin–orbit coupling doesn't change the gap in r²SCAN on this structure, and so is taken not to change HSE06's.", "The remaining notes are on the crystal's structure and ground state.", "The crystal's relaxation moved far from the starting structure.", "The crystal lies 71 meV per atom above another structure of this formula, one built by analogy with a form of K₃PO₄, in space group Pnma.", "Another structure of this formula, one from the Materials Project in space group P2_13, lies 55 meV per atom below the crystal."], "on_the_method": {"known_error": "In our tests on 35 oxides of early transition metals to which it gave over 4 eV, HSE06's gap was always wider than the measured one, mostly an edge of absorption, by 1.0 eV on average."}}, "run_times": {"this_property": ["HSE06 single point with band energies (8 atoms, 32 k-points, bands at 2 k-points): 13 s on 16 vCPUs (AMD EPYC).", "r²SCAN+SOC single point with band energies (8 atoms, 75 k-points, with a search for the band edges over many further k-points): 18 s on 16 vCPUs (AMD EPYC).", "Together these used 8.3 vCPU-minutes.", "Of these, the runs added for a study of the band edges with spin–orbit coupling (methods run: r²SCAN+SOC) used 4.8 vCPU-minutes.", "A calculation may also rest on runs that weren't added for it."]}}